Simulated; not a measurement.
{"what": "Modifying a surface, as before an etch: added HCl, on Si₀.₅Ge₀.₅(100)-(2×1), with one H on each dimer atom", "coverage": "4 HCl molecules in the cell, which is 3.3 per nm², or 1/2 for each (1×1) cell of the unreconstructed face", "series": "The coverage changes, through 1, 2, 3, 4 and 6 in the cell.", "method": "Plane-wave PAW DFT in our DFT code, with a smooth cutoff centred on 570 eV, a Γ-centred 3×3 mesh, a dipole correction, and Gaussian smearing of 0.02 eV, extrapolated to zero. Slabs and gases were relaxed in r²SCAN+rVV10. RPBE, rev-vdW-DF2 and HSE06 are single points on the r²SCAN+rVV10 structures and lattice, and of those only rev-vdW-DF2 has dispersion. The cell keeps the untreated lattice, so a modified layer can be strained. Energies have no zero-point, thermal or spin–orbit terms, and none is a barrier. Each slab's energy had a search for lower electronic states, spin-polarised ones included (a lighter one in HSE06). Each gas is the lowest of a few shapes, in each functional's own lowest spin, which needn't be the measured ground state.", "starting_surface": "Ge₂₈H₂₄Si₂₈, over 122.5 Å². The slab was cut from the bulk crystal, with 7 atomic layers and an H-capped back. The lowest 2 layers and their H are held. The alloy is one random arrangement, with each layer half Ge and every dimer Si–Ge, whereas Ge gathers at a real face.", "search": "Basin hopping with short anneals, on the learned potentials PET-MAD-XS and PET-MAD-S (1.6), which have no spin, tried 6,231 structures, with the added atoms on the surface, in its bonds and beneath it. From the lowest, 200 more were tried on another learned potential. The lowest structures at a neighbouring coverage (after a further search) and with other added elements were also tried here, first on a learned potential. The structure shown was missed by this coverage's own search, and found by a further search from a neighbouring coverage's lowest. The surface's own atoms could move, but none was added or lost. A structure didn't count if a molecule had come off (but for a hydride that hydrogen bonds hold), if two like added atoms had bonded, if one lay among the held atoms, or if it stood over 6 Å above the starting top. In a rebuilt layer Si and Ge could change places, so its mean, and its step from a plain overlayer, can include that gain. DFT calculated 25 of them and relaxed 23, with PET-MAD-S choosing the optimiser's steps. The lowest in this cell needn't be the real surface's form, nor one that it can reach.", "known_errors": "This kind's check against measurements passed for structures, and missed for energies and levels. In r²SCAN+rVV10, 25 bond lengths of adatoms on metals, Si and Ge were off by a mean 1.3% (0.03 Å), and the commonest site was right in all 30 layers, though for I on Ni(100) the lowest structure was a rebuilt one, and not the measured overlayer. It overbound H, O, Cl and I on metals by a mean 12% of the bond to the free atom (0.41 eV in 14 cases, against a mark of 8%), and by 28% in the four with a halogen. On those 14, rev-vdW-DF2 erred by 12% and RPBE by 5%. They take the lowest calculated coverage, which can be below the measured one. In r²SCAN+rVV10, eight changes of a work function, ionisation energy or electron affinity were off by a mean 38% (0.51 eV, against a mark of 25%), and 11 of 12 measured signs were right. The largest error was 87% (2.6 eV), for O on diamond, where the search found a rebuilt layer that the real surface needn't have. No binding energy was checked on a semiconductor. Against nine measured enthalpies of reactions among main-group gases, the bare electronic energies were off by a mean 2% (0.16 eV) in r²SCAN+rVV10, 8% in RPBE, 5% in rev-vdW-DF2 and 2% in HSE06. Against four of tungsten's fluorides, which also lack spin–orbit coupling, r²SCAN+rVV10 overbound by a mean 7% (0.9 eV). Removal energies haven't been checked against measurements, and aren't etch rates. They can jump by several eV between coverages, with how well the hole heals. Of about 1,600 whose remaining atoms another calculation also reached, a fifth were over 10% lower with the rest in its lowest known form. RPBE's removal energies can be far below the others'. In one test each on Si, TiN and HfO₂, relaxing the slabs in RPBE at its own volume raised them by 1, 5 and 19% (up to 0.65 eV), which closed under a fifth of that difference. A second search, twice as hard and from another seed, ended over 0.05 eV a cell above or below the first in 3 of 78 plain overlayers, and in 33 of 76 rebuilt layers. Those 33 differed by a median 3% of the mean reaction energy (0.04 eV), and four by over 10%. On the same structures and one k-point, VASP differed from our DFT code by a mean 0.7% in both 173 reaction energies (0.01 eV) and 100 removal energies (0.03 eV). Lower structures can still have been missed. A rebuilt layer's shift of levels depends on the structure that its search ended in, which all the methods share. In 76 such layers a second search moved it by a mean 22% (0.24 eV) in r²SCAN+rVV10, and by up to 2 eV, with a change of sign. It moved 78 plain overlayers' shifts by a mean 4%, and seven of those by 0.05 to 0.5 eV.", "lowest_structure_in_r²SCAN+rVV10": "Back bonds broken in the cell: 5. Added atoms that lie beneath a neighbour: 0. Atoms other than H, N, O, S and halogens that lie over 1.2 Å from the starting places that they best match: 1 Si (up to 5.6 Å; 1 lifted by over 1.5 Å, and at most 2.4). Still whole: 0 of the 4 HCl. New bonds among the surface's own atoms: 1 Ge–Si.", "reaction_energies_eV (negative is downhill)": [{"reaction": "HCl(g) → HCl(surface, split or whole)", "mean_from_the_starting_surface": {"r²SCAN+rVV10": -0.92, "RPBE": -0.42, "rev-vdW-DF2": -0.82, "HSE06": -0.66}, "methods_on_its_sign": "they agree", "mean_from_3_to_4_in_the_cell": {"r²SCAN+rVV10": -0.73, "RPBE": -0.02, "rev-vdW-DF2": -0.61, "HSE06": -0.4}}], "taking_off_an_atom": {"about": "The energy to take one atom of the surface into the gas, alone or with ligands from within 5 Å. PET-MAD-S ranked up to 12 unlike atoms that have enough within that reach, mostly with only their own and the nearest others, and DFT relaxed what the easiest of those left behind. That had no further search, so each value is an upper bound on its reaction's energy in this cell. A lone atom was taken from a modified site. Bonds and moves are net changes, since a like atom can drop into the hole. Only these products were tried.", "from_this_surface": [{"leaves_as": "SiCl₃(g)", "its_unpaired_electrons_in_r²SCAN+rVV10": 1, "energy_eV": {"r²SCAN+rVV10": 2.95, "RPBE": 2.06, "rev-vdW-DF2": 2.88, "HSE06": 2.58}, "methods_on_the_sign": "they agree", "bonds_cut": {"Ge–Si": 1}, "its_ligands": "It had 3 of its 3 ligands already.", "atoms_tried": 1, "largest_move_of_the_rest_Å": 0.5}, {"leaves_as": "GeH₂(g)", "its_unpaired_electrons_in_r²SCAN+rVV10": 0, "energy_eV": {"r²SCAN+rVV10": 3.07, "RPBE": 1.9, "rev-vdW-DF2": 2.61, "HSE06": 2.67}, "methods_on_the_sign": "they agree", "bonds_cut": {"Ge–Si": 2}, "net_bonds_gained_by_the_rest": {"Si–Si": 1}, "its_ligands": "It had 2 of its 2 ligands already.", "atoms_tried": 6, "largest_move_of_the_rest_Å": 1.51}, {"leaves_as": "SiCl₄(g)", "its_unpaired_electrons_in_r²SCAN+rVV10": 0, "energy_eV": {"r²SCAN+rVV10": 2.22, "RPBE": 0.96, "rev-vdW-DF2": 1.9, "HSE06": 1.68}, "methods_on_the_sign": "they agree", "bonds_cut": {"Ge–Si": 1, "Si–Cl": 1}, "net_bonds_gained_by_the_rest": {"Si–H": 1}, "its_ligands": "It had 3 of its 4 ligands, and took 1 from other atoms.", "atoms_tried": 1, "largest_move_of_the_rest_Å": 1.93, "with_the_rest_in_its_lowest_known_form": {"about": "Another calculation reached a lower structure of the remaining atoms, from another starting surface on the same held atoms. Getting there from this one may take several hops, which weren't calculated.", "energy_eV": {"r²SCAN+rVV10": 0.5, "RPBE": -0.56, "rev-vdW-DF2": 0.48, "HSE06": -0.11}}}, {"leaves_as": "GeCl₄(g)", "its_unpaired_electrons_in_r²SCAN+rVV10": 0, "energy_eV": {"r²SCAN+rVV10": 4.25, "RPBE": 2.81, "rev-vdW-DF2": 3.85, "HSE06": 3.61}, "methods_on_the_sign": "they agree", "bonds_cut": {"Ge–Ge": 2, "Ge–Si": 1, "Ge–H": 1, "Si–Cl": 4}, "net_bonds_gained_by_the_rest": {"Ge–Si": 2, "Si–H": 2}, "its_ligands": "It had none of its 4 ligands, and took 4 from other atoms.", "atoms_tried": 1, "largest_move_of_the_rest_Å": 1.96, "with_the_rest_in_its_lowest_known_form": {"about": "Another calculation reached a lower structure of the remaining atoms, from another starting surface on the same held atoms. Getting there from this one may take several hops, which weren't calculated.", "energy_eV": {"r²SCAN+rVV10": 2.16, "RPBE": 0.87, "rev-vdW-DF2": 2.03, "HSE06": 1.45}}}], "from_the_starting_surface": [{"leaves_as": "SiH(g)", "its_unpaired_electrons_in_r²SCAN+rVV10": 1, "energy_eV": {"r²SCAN+rVV10": 6.18, "RPBE": 5.19, "rev-vdW-DF2": 5.57, "HSE06": 5.98}, "methods_on_the_sign": "they agree", "bonds_cut": {"Ge–Si": 2, "Si–Si": 1, "Si–H": 1, "Ge–H": 1}, "net_bonds_gained_by_the_rest": {"Si–H": 1}, "its_ligands": "It had 1 of its 1 ligand, but by the net change it left 1 of those behind, and took 1 from other atoms.", "atoms_tried": 10, "largest_move_of_the_rest_Å": 1.93}, {"leaves_as": "GeH(g)", "its_unpaired_electrons_in_r²SCAN+rVV10": 1, "energy_eV": {"r²SCAN+rVV10": 5.93, "RPBE": 4.78, "rev-vdW-DF2": 5.34, "HSE06": 5.79}, "methods_on_the_sign": "they agree", "bonds_cut": {"Ge–Ge": 2, "Ge–Si": 1}, "its_ligands": "It had 1 of its 1 ligand already.", "atoms_tried": 10, "largest_move_of_the_rest_Å": 1.14, "with_the_rest_in_its_lowest_known_form": {"about": "Another calculation reached a lower structure of the remaining atoms, from another starting surface on the same held atoms. Getting there from this one may take several hops, which weren't calculated.", "energy_eV": {"r²SCAN+rVV10": 5.74, "RPBE": 4.57, "rev-vdW-DF2": 5.11, "HSE06": 5.59}}}]}, "the_modified_layer": {"about": "All in r²SCAN+rVV10, as means over each group. For the surface's own atoms, two numbers are the values before and after the modification. Bonds are judged by distance. A back bond joins two of the starting surface's atoms, other than H and terminal groups, and counts as broken once it's 25% longer or another atom has gone into it. ICOHP (more negative for a stronger covalent bond, and not a bond energy) and the bond order ICOBI come from our DFT code's own, still provisional projection, and compare only between bonds of the same elements. Bader's charges are left out where their basins are in doubt. Löwdin's depend on the projection, and show only trends.", "added_atoms": [{"atoms": "4 Cl, bonded to 1 Si", "height_over_those_Å": 0.89, "Bader_charge_e": -0.77, "Löwdin_charge_e": -0.22, "Cl–Si": {"length_Å": 2.055, "ICOHP_eV": -7.23, "ICOBI": 0.89}}, {"atoms": "2 H, bonded to 1 Si", "height_over_those_Å": 0.69, "Bader_charge_e": -0.67, "Löwdin_charge_e": -0.08, "H–Si": {"length_Å": 1.485, "ICOHP_eV": -6.1, "ICOBI": 0.92}}, {"atoms": "2 H, bonded to 1 Ge", "height_over_those_Å": 0.54, "Bader_charge_e": -0.32, "Löwdin_charge_e": -0.03, "H–Ge": {"length_Å": 1.536, "ICOHP_eV": -5.97, "ICOBI": 0.94}}], "lowest_and_highest_added_atom_over_the_starting_top_Å": [-1.9, 2.11], "mean_distance_to_the_nearest_like_added_atom_Å": {"H": 3.86, "Cl": 3.44}, "the_surface's_atoms": [{"atoms": "2 Ge, bonded to 1 H of the added atoms", "rise_Å": 0.1, "Bader_charge_e": [0.09, 0.45], "change_of_Löwdin_charge_e": 0.1, "back_bonds_an_atom": {"before": 3.0, "kept": 2.0, "broken": 1.0}, "kept_back_bonds": {"to": "Ge, Si", "length_Å": [2.412, 2.385], "ICOHP_eV": [-5.3, -5.44], "ICOBI": [0.92, 0.939]}}, {"atoms": "1 Si, bonded to 1 Cl of the added atoms", "rise_Å": 0.11, "Bader_charge_e": [0.96, 1.6], "change_of_Löwdin_charge_e": 0.3, "back_bonds_an_atom": {"before": 3.0, "kept": 2.0, "broken": 1.0}, "kept_back_bonds": {"to": "Ge", "length_Å": [2.388, 2.371], "ICOHP_eV": [-5.47, -5.57], "ICOBI": [0.929, 0.906]}}, {"atoms": "1 lifted Si, bonded to 3 Cl of the added atoms", "rise_Å": 2.44, "Bader_charge_e": [0.76, 2.24], "change_of_Löwdin_charge_e": 0.77, "back_bonds_an_atom": {"before": 3.0, "kept": 0.0, "broken": 3.0, "new": {"Ge": 1.0}}}, {"atoms": "2 Si, bonded to 1 H of the added atoms", "rise_Å": 0.03, "Bader_charge_e": [0.46, 1.15], "change_of_Löwdin_charge_e": 0.11, "back_bonds_an_atom": {"before": 3.5, "kept": 2.5, "broken": 1.0}, "kept_back_bonds": {"to": "Ge, Si", "length_Å": [2.383, 2.361], "ICOHP_eV": [-5.39, -5.54], "ICOBI": [0.924, 0.938]}}], "broken_back_bonds_in_the_cell": 5}, "levels_eV": {"about": "The edges are the highest filled and lowest empty levels on the mesh, from the vacuum over the top face. The whole slab's are often states of its untreated back, so the upper half's take only levels with a third or more of their weight above about the starting slab's middle, and can jump by 1 eV or more as a level crosses that share. They are a thin slab's, which may be surface states, and aren't the bulk's ionisation energy or electron affinity.", "edges": {"r²SCAN+rVV10": {"before": {"whole_slab": [-5.04, -3.58], "upper_half": [-5.04, -3.58]}, "after": {"whole_slab": [-5.5, -3.89], "upper_half": [-5.5, -3.89]}}, "HSE06": {"before": {"whole_slab": [-5.24, -3.4], "upper_half": [-5.24, -3.4]}, "after": {"whole_slab": [-5.75, -3.73], "upper_half": [-5.75, -3.73]}}}, "rise_of_the_vacuum_level_over_the_held_atoms'_potential": {"r²SCAN+rVV10": 0.44, "RPBE": 0.42, "rev-vdW-DF2": 0.42, "HSE06": 0.48}}, "other_structures": {"others_that_r²SCAN+rVV10_relaxed_to_within_0.01_to_0.2_eV_a_cell": 3, "some_with_other_sites_or_bonds (which needn't be the next lowest)": [{"r²SCAN+rVV10_energy_above_this_one_eV_a_cell": 0.07, "added_atoms": "4 Cl bonded to 1 Si; 3 H bonded to 1 Si; 1 H bonded to 1 Ge. Broken bonds of the surface's own: 5. New ones: 1."}, {"r²SCAN+rVV10_energy_above_this_one_eV_a_cell": 0.24, "added_atoms": "4 Cl bonded to 1 Si; 2 H bonded to 1 Ge; 2 H bonded to 1 Si. Broken bonds of the surface's own: 4."}, {"r²SCAN+rVV10_energy_above_this_one_eV_a_cell": 0.25, "added_atoms": "4 Cl bonded to 1 Si; 3 H bonded to 1 Si; 1 H bonded to 1 Ge. Broken bonds of the surface's own: 4."}]}, "structure": {"about": "Relaxed in r²SCAN+rVV10, in Cartesian Å, and without its 48 deepest atoms.", "cell": [[11.067, 0.0, 0.0], [0.0, 11.067, 0.0], [0.0, 0.0, 30.0]], "added": ["Cl 9.15 1.81 14.71", "Cl 8.47 4.98 14.06", "Cl 6.06 2.71 13.95", "Cl 0.96 4.50 12.64", "H 1.70 9.44 11.90", "H 6.73 4.50 11.67", "H 6.95 9.48 11.63", "H 0.65 0.59 10.70"], "others": ["Si 8.04 3.05 13.52", "H 2.94 2.45 12.61", "H 8.54 7.84 12.51", "H 5.33 0.01 12.49", "H 5.07 6.08 12.38", "H 3.48 7.79 12.34", "H 10.12 6.53 12.03", "H 9.65 1.43 11.45", "Ge 8.58 2.51 11.26", "Si 10.99 5.63 11.25", "Ge 2.70 8.49 11.23", "Ge 8.00 8.43 11.22", "Si 5.68 5.43 11.19", "Ge 3.31 2.18 11.15", "Si 5.02 0.44 11.10", "H 10.43 10.36 10.89", "Ge 4.18 4.09 9.94", "Si 9.60 9.60 9.93", "Ge 6.87 1.39 9.93", "Ge 1.39 6.92 9.92", "Ge 9.70 4.18 9.87", "Si 6.85 6.91 9.82", "Si 4.12 9.76 9.81", "Si 1.51 1.40 9.80", "Ge 8.32 11.05 8.54", "Ge 2.74 5.46 8.53", "Si 5.51 8.34 8.52", "Ge 11.03 8.31 8.51", "Si 0.08 2.79 8.51", "Si 8.27 5.55 8.49", "Ge 5.59 2.82 8.43", "Si 2.73 11.03 8.40"]}, "beyond_DFT": {"method": "The RPA is exact exchange and the random-phase approximation's correlation on PBEsol's orbitals, in our DFT code, as single points without spin on the r²SCAN+rVV10 structures, and rSE adds renormalised single excitations. The slabs have one shifted k-point, or 2×2 where that needed a large correction, and 10 Å or more of vacuum, and the response a cutoff of 200 eV, with our DFT code's own corrections for the mesh and that cutoff. A 2×2 mesh moved three such energies by at most 2%, and six with large corrections by 1 to 22% (about 0.02 eV at most). 400 eV moved three on Si(100) by about 1%. These values haven't been checked against measurements.", "k_mesh": "1×1", "reaction": "HCl(g) → HCl(surface, split or whole)", "mean_from_the_starting_surface_eV": {"RPA": -0.78, "RPA+rSE": -0.95}}, "run_times": ["r²SCAN+rVV10 relaxation of the starting surface in our DFT code, with other functionals' single points (80 atoms): 508 s on 16 vCPUs (AMD EPYC).", "r²SCAN+rVV10 relaxations of a gas in our DFT code, with other functionals' single points, 7 runs (2 to 5 atoms): 71 to 682 s each on 8 vCPUs (AMD EPYC).", "relaxations with the treatment undone, on the learned potential PET-MAD-S (1.6): 20 s on 16 vCPUs (Intel Xeon 6975P-C).", "r²SCAN+rVV10 relaxations of the surfaces that products leave behind, in our DFT code, with other functionals' single points, 3 runs (78 to 84 atoms): 1,415 to 7,793 s each on 16 vCPUs (AMD EPYC, Intel Xeon 6975P-C).", "HSE06 single points in our DFT code, from r²SCAN+rVV10's states (80 atoms): 94 s on one H200.", "HSE06 single points in our DFT code, from r²SCAN+rVV10's states, 2 runs (78 to 88 atoms): 52 to 151 s each on one H100.", "basin hopping on the learned potentials PET-MAD-XS and PET-MAD-S (1.6), 4 runs (88 atoms): 831 to 2,545 s each on 16 vCPUs (AMD EPYC, Intel Xeon).", "random changes to structures, with no calculation: 5 s on 4 vCPUs (AMD EPYC).", "relaxations with a learned potential, and not DFT, 4 runs (88 atoms): 1 to 24 s each on one shared H100.", "r²SCAN+rVV10 relaxations of a coverage's candidates in our DFT code, with other functionals' single points, 3 runs (88 atoms): 537 to 2,828 s each on 16 vCPUs (AMD EPYC, Intel Xeon 6975P-C).", "a look for atoms to remove, on the learned potential PET-MAD-S (1.6): 49 s on 16 vCPUs (Intel Xeon).", "the RPA on PBEsol's orbitals, in our DFT code, 3 runs (2 to 88 atoms): 12 to 67 s each on one H100."]}